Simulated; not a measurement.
{"material": "amorphous Mg₀.₆P₀.₄O₁.₆ on monolayer WS₂", "family": "amorphous insulators on monolayer channels", "design": {"channel": "WS2", "host": "Mg", "guest": "P", "share": 0.4, "nitrogen": 0}, "what": "one periodic stack of amorphous Mg₀.₆P₀.₄O₁.₆ and monolayer WS₂, with two interfaces", "formula": "Mg30W12H8O84P20S24", "method": "A stack is periodic, with one perfect trigonal prismatic sheet of 12 formula units between the two faces of a film of the insulator. The film was melted and quenched alone by the learned potential PET-MAD, with every mass set to 25 u, and four hydrogens on each face, which extra anions balance (two H₂O in an oxide). Restraints kept it within 21 Å, the anions apart, and each hydrogen on an anion near its face. That potential, with D3's dispersion, laid the sheet on the film and set the stack's height. Then r²SCAN+rVV10 relaxed its atoms for up to about eight steps at Γ, and r²SCAN at one other k-point lined up the sheet and the film's middle by the potentials at their atoms. The insulator's edges are medians over 6 cells of the glass alone, which PET-MAD quenched and r²SCAN relaxed. They are from PBE0 with 1/ε∞ of exact exchange, in one snapshot of PET-MAD's zero-point and 300 K vibrations. The sheet is cut from the 2H crystal, as r²SCAN+rVV10 relaxes that. Its edges are the free sheet's in HSE06, each moved as spin–orbit coupling moves r²SCAN's. The code is our DFT code, but for the crystal, the spin–orbit shifts and the glass's ε∞, which are VASP's.", "check_against_measurements": {"summary": "This method failed its check, against 20 barriers for holes by photoemission on MoS₂ and WS₂ of one or more layers. A change of insulator was 1.31 eV off (root mean square), where 0.5 was allowed and predicting no change gives 1.28. The values were 1.0 eV off, and the worst, one each of TiO₂ and ZnO, 2.5 eV. Three changes of channel on silica were 0.95 eV off, against 0.57. Six conduction edges by internal photoemission were from 0.4 eV too low to 1.4 eV too high. These figures are from before hydrogen was tethered to the anions in the melt. The channel's gap, which the barrier for electrons subtracts, is unchecked, as are the density, the permittivity and the bonds.", "properties": {}}, "caveats": ["The barriers rest on the dipoles of the film's faces, which the potential and the assumed amount of hydrogen set, and the standard errors leave that out. The potential feels no long-range field, and nothing keeps a film unpolarised. So a stack's barriers are for the film's middle, between faces whose own can differ by 2 eV. An insulator that is grown on a sheet may meet it quite differently, and its screening of the sheet's gap isn't included.", "A stack has a gap if r²SCAN gives it over 0.3 eV at its one k-point. The others are averaged in, and the mean is unsound if they are the majority.", "By our own rule, a cell is partly crystallised if its cations' strongest Bragg peak is over half a perfect crystal's. Glassy ones have 0.15 to 0.4 of it, and some lie between.", "The hybrid's gaps of these glasses can miss those of real films by about 2 eV either way. Silica's is 9.9 eV against a measured 8.9 (Afanas'ev and Stesmans, 2000).", "The quick quench leaves defects in some films, such as molecules of water, or silicon with under four anions."], "this_stack": {"electron_barrier_ev": 3.729, "hole_barrier_ev": 2.594, "r2scan_gap_at_one_k_point_ev": 0.046}, "mean_of_all_stacks": {"electron_barrier_ev": 3.251, "hole_barrier_ev": 3.06, "percent_with_a_gap": 62.5}, "partly_crystallised": false, "strongest_bragg_peak_of_the_cations": 0.193, "closest_pair_across_without_hydrogen": {"atoms": "S–O", "angstrom": 2.81}, "hydrogens_on_no_anion": 0, "oxygens_with_two_or_more_hydrogens": 2, "quench_ps": 14.7, "structure_from_learned_potential": {"lattice_angstrom": [[10.97, 0.0, 0.0], [-5.485, 9.5, 0.0], [0.0, 0.0, 26.954]], "sites_fractional": [["W", 0.1568, 0.6622, 0.0526], ["S", 0.8226, 0.3279, 0.9957], ["S", 0.8234, 0.3289, 0.1105], ["W", 0.3228, 0.9946, 0.0526], ["S", 0.9901, 0.662, 0.9947], ["S", 0.9897, 0.6618, 0.1105], ["W", 0.157, 0.1611, 0.0526], ["S", 0.8223, 0.8275, 0.9959], ["S", 0.8233, 0.8281, 0.1109], ["W", 0.3234, 0.496, 0.0526], ["S", 0.9896, 0.1608, 0.995], ["S", 0.9907, 0.1619, 0.1104], ["W", 0.4892, 0.8285, 0.0528], ["S", 0.1566, 0.4952, 0.9945], ["S", 0.1567, 0.4956, 0.1105], ["W", 0.4901, 0.3286, 0.0525], ["S", 0.156, 0.9942, 0.9946], ["S", 0.1566, 0.9952, 0.1106], ["W", 0.656, 0.662, 0.0528], ["S", 0.324, 0.3295, 0.9948], ["S", 0.3235, 0.329, 0.1103], ["W", 0.823, 0.9942, 0.053], ["S", 0.4905, 0.6627, 0.9948], ["S", 0.4895, 0.6624, 0.1108], ["W", 0.656, 0.1608, 0.053], ["S", 0.3234, 0.8285, 0.9945], ["S", 0.3229, 0.8288, 0.1108], ["W", 0.8231, 0.4958, 0.0527], ["S", 0.4905, 0.1617, 0.9948], ["S", 0.4899, 0.1623, 0.1106], ["W", 0.99, 0.8282, 0.0527], ["S", 0.6568, 0.496, 0.9946], ["S", 0.6551, 0.496, 0.1097], ["W", 0.9905, 0.3287, 0.0527], ["S", 0.6569, 0.9946, 0.9949], ["S", 0.6563, 0.9946, 0.1109], ["O", 0.6761, 0.6006, 0.3623], ["O", 0.347, 0.2035, 0.6966], ["P", 0.7797, 0.91, 0.5197], ["O", 0.1317, 0.8603, 0.6655], ["P", 0.6299, 0.2601, 0.5417], ["O", 0.4588, 0.6314, 0.7007], ["Mg", 0.8813, 0.5268, 0.871], ["Mg", 0.865, 0.9982, 0.6321], ["O", 0.7429, 0.9668, 0.5669], ["O", 0.3398, 0.4127, 0.7522], ["Mg", 0.5776, 0.0259, 0.6652], ["O", 0.2803, 0.6846, 0.665], ["O", 0.7958, 0.3395, 0.7446], ["O", 0.5816, 0.1098, 0.5253], ["Mg", 0.5277, 0.9297, 0.5663], ["O", 0.8259, 0.5554, 0.4383], ["O", 0.5601, 0.2784, 0.5867], ["O", 0.8425, 0.6608, 0.9012], ["O", 0.5007, 0.6531, 0.7931], ["O", 0.06, 0.6192, 0.4668], ["O", 0.7024, 0.0718, 0.3851], ["O", 0.4232, 0.9781, 0.6152], ["O", 0.8683, 0.3461, 0.8858], ["O", 0.7938, 0.3275, 0.552], ["O", 0.0019, 0.1665, 0.3002], ["P", 0.1715, 0.2548, 0.6041], ["Mg", 0.9366, 0.1845, 0.467], ["O", 0.0132, 0.1688, 0.5934], ["P", 0.1618, 0.7845, 0.8264], ["Mg", 0.8894, 0.4441, 0.4891], ["O", 0.0883, 0.6421, 0.855], ["O", 0.6788, 0.7535, 0.8869], ["O", 0.0254, 0.362, 0.5118], ["O", 0.8013, 0.3324, 0.3566], ["O", 0.5053, 0.7813, 0.4131], ["O", 0.1314, 0.8172, 0.2799], ["O", 0.1626, 0.8833, 0.5438], ["Mg", 0.2295, 0.7567, 0.5083], ["O", 0.5626, 0.3364, 0.7547], ["O", 0.0315, 0.0269, 0.6845], ["P", 0.4539, 0.7165, 0.3618], ["Mg", 0.9363, 0.5236, 0.5889], ["P", 0.4397, 0.7503, 0.6759], ["O", 0.5838, 0.9762, 0.8579], ["P", 0.5389, 0.5169, 0.3922], ["O", 0.8528, 0.5963, 0.543], ["P", 0.9857, 0.6789, 0.4346], ["O", 0.0721, 0.9823, 0.2334], ["P", 0.3888, 0.5658, 0.7557], ["O", 0.6801, 0.7506, 0.5131], ["P", 0.0666, 0.2128, 0.3495], ["O", 0.1119, 0.3546, 0.8317], ["Mg", 0.5389, 0.7815, 0.8533], ["O", 0.03, 0.2783, 0.7416], ["O", 0.2007, 0.3403, 0.6517], ["O", 0.4267, 0.8678, 0.23], ["O", 0.9659, 0.4059, 0.6369], ["O", 0.6177, 0.3478, 0.4978], ["O", 0.3123, 0.8155, 0.8135], ["O", 0.28, 0.0924, 0.4472], ["Mg", 0.8922, 0.2865, 0.6971], ["O", 0.4892, 0.0882, 0.4237], ["Mg", 0.7069, 0.7336, 0.3072], ["O", 0.7806, 0.1141, 0.6547], ["O", 0.5372, 0.8113, 0.6323], ["Mg", 0.5651, 0.9678, 0.4513], ["P", 0.3264, 0.9988, 0.417], ["O", 0.7577, 0.4666, 0.2015], ["O", 0.1085, 0.1447, 0.7904], ["O", 0.2845, 0.5053, 0.4838], ["Mg", 0.7507, 0.1549, 0.855], ["O", 0.0886, 0.7528, 0.7746], ["Mg", 0.1257, 0.9919, 0.4937], ["O", 0.281, 0.9838, 0.3635], ["Mg", 0.4783, 0.254, 0.445], ["Mg", 0.0615, 0.0059, 0.8452], ["P", 0.1722, 0.3749, 0.5078], ["O", 0.8329, 0.5338, 0.2888], ["O", 0.9182, 0.8464, 0.6218], ["O", 0.7692, 0.9959, 0.476], ["P", 0.0303, 0.2295, 0.7955], ["P", 0.7009, 0.352, 0.7816], ["O", 0.0137, 0.6735, 0.3786], ["P", 0.829, 0.785, 0.8809], ["P", 0.4562, 0.19, 0.7269], ["O", 0.642, 0.2354, 0.8208], ["P", 0.0001, 0.8754, 0.6723], ["O", 0.9324, 0.9409, 0.5232], ["O", 0.4269, 0.5543, 0.3696], ["O", 0.185, 0.1873, 0.8879], ["O", 0.548, 0.1728, 0.6888], ["O", 0.2491, 0.1773, 0.5955], ["O", 0.1714, 0.9097, 0.8529], ["P", 0.7996, 0.2249, 0.3908], ["O", 0.2265, 0.3867, 0.5647], ["O", 0.3156, 0.7013, 0.3462], ["Mg", 0.9614, 0.7933, 0.5575], ["O", 0.6726, 0.6124, 0.248], ["O", 0.8794, 0.8104, 0.825], ["O", 0.9121, 0.8363, 0.3024], ["Mg", 0.7109, 0.5764, 0.4952], ["O", 1.0, 0.8158, 0.452], ["O", 0.9364, 0.9268, 0.9044], ["Mg", 0.2261, 0.8305, 0.6067], ["O", 0.3576, 0.6337, 0.8844], ["P", 0.0149, 0.8415, 0.264], ["Mg", 0.4754, 0.6762, 0.4787], ["O", 0.4671, 0.8666, 0.7141], ["O", 0.3921, 0.0742, 0.7653], ["O", 0.8969, 0.7679, 0.7087], ["O", 0.2745, 0.8555, 0.4402], ["Mg", 0.8143, 0.5195, 0.36], ["O", 0.7772, 0.5006, 0.8049], ["O", 0.5575, 0.558, 0.4474], ["O", 0.8841, 0.1338, 0.816], ["Mg", 0.4007, 0.1466, 0.6263], ["Mg", 0.8708, 0.234, 0.5955], ["O", 0.1439, 0.6382, 0.5764], ["O", 0.966, 0.2352, 0.388], ["O", 0.4863, 0.3619, 0.3876], ["O", 0.2627, 0.5931, 0.7608], ["O", 0.5654, 0.7807, 0.3218], ["Mg", 0.8816, 0.6955, 0.7723], ["Mg", 0.1961, 0.7871, 0.3448], ["O", 0.9252, 0.7214, 0.2225], ["O", 0.1378, 0.2323, 0.4856], ["Mg", 0.258, 0.7699, 0.7364], ["Mg", 0.1682, 0.5137, 0.6237], ["Mg", 0.2129, 0.5593, 0.8343], ["O", 0.8195, 0.2725, 0.4455], ["Mg", 0.187, 0.2315, 0.7183], ["Mg", 0.4638, 0.0209, 0.8223], ["O", 0.4426, 0.8185, 0.5086], ["P", 0.7896, 0.5801, 0.2433], ["H", 0.7865, 0.401, 0.2126], ["H", 0.0525, 0.0487, 0.2507], ["H", 0.4598, 0.8439, 0.2597], ["H", 0.34, 0.8632, 0.2398], ["H", 0.9601, 0.3571, 0.8911], ["H", 0.3803, 0.5694, 0.9004], ["H", 0.1813, 0.2648, 0.871], ["H", 0.1367, 0.1747, 0.919]]}, "structure_after_r2scan": {"lattice_angstrom": [[10.97, 0.0, 0.0], [-5.485, 9.5, 0.0], [0.0, 0.0, 26.954]], "sites_fractional": [["W", 0.1253, 0.6175, 0.0519], ["S", 0.7898, 0.2838, 0.9953], ["S", 0.7907, 0.2857, 0.111], ["W", 0.2919, 0.9527, 0.0522], ["S", 0.9587, 0.619, 0.9943], ["S", 0.9599, 0.6195, 0.1098], ["W", 0.1248, 0.1171, 0.0526], ["S", 0.7899, 0.7849, 0.996], ["S", 0.7914, 0.7848, 0.1115], ["W", 0.2929, 0.4535, 0.0528], ["S", 0.9569, 0.1182, 0.9952], ["S", 0.9587, 0.1189, 0.111], ["W", 0.4563, 0.7855, 0.0525], ["S", 0.1248, 0.4505, 0.9943], ["S", 0.1249, 0.4524, 0.1106], ["W", 0.457, 0.2851, 0.0525], ["S", 0.1241, 0.9514, 0.994], ["S", 0.1246, 0.9512, 0.1105], ["W", 0.6243, 0.6171, 0.0531], ["S", 0.2921, 0.2862, 0.995], ["S", 0.2911, 0.2848, 0.1107], ["W", 0.7918, 0.9522, 0.0531], ["S", 0.459, 0.6193, 0.995], ["S", 0.4581, 0.6196, 0.1111], ["W", 0.6242, 0.1161, 0.0531], ["S", 0.2914, 0.7856, 0.9938], ["S", 0.2901, 0.785, 0.1104], ["W", 0.7924, 0.4531, 0.0525], ["S", 0.459, 0.1187, 0.9945], ["S", 0.4574, 0.1181, 0.1106], ["W", 0.9567, 0.7856, 0.0523], ["S", 0.6247, 0.4521, 0.9943], ["S", 0.6234, 0.4504, 0.1101], ["W", 0.9567, 0.2854, 0.0529], ["S", 0.6247, 0.9511, 0.9945], ["S", 0.6236, 0.9503, 0.1112], ["O", 0.6936, 0.6138, 0.3604], ["O", 0.3547, 0.2193, 0.6963], ["P", 0.7906, 0.9182, 0.5198], ["O", 0.1415, 0.8624, 0.672], ["P", 0.6441, 0.2685, 0.5387], ["O", 0.4609, 0.6478, 0.7036], ["Mg", 0.883, 0.5333, 0.8723], ["Mg", 0.8727, 0.0037, 0.6335], ["O", 0.7526, 0.9711, 0.5677], ["O", 0.335, 0.4256, 0.7525], ["Mg", 0.5861, 0.0376, 0.6662], ["O", 0.2873, 0.6983, 0.6618], ["O", 0.8051, 0.3604, 0.7411], ["O", 0.5943, 0.117, 0.5226], ["Mg", 0.5417, 0.9404, 0.5675], ["O", 0.8465, 0.5717, 0.4369], ["O", 0.576, 0.2858, 0.5844], ["O", 0.8299, 0.6583, 0.9022], ["O", 0.4837, 0.6615, 0.7966], ["O", 0.0819, 0.6358, 0.4653], ["O", 0.712, 0.0835, 0.3845], ["O", 0.4327, 0.9899, 0.6146], ["O", 0.8742, 0.3542, 0.888], ["O", 0.8079, 0.3351, 0.549], ["O", 0.0159, 0.1726, 0.2979], ["P", 0.1787, 0.2625, 0.6049], ["Mg", 0.9489, 0.1941, 0.4659], ["O", 0.0207, 0.1736, 0.5938], ["P", 0.1601, 0.7984, 0.8286], ["Mg", 0.9105, 0.4576, 0.4868], ["O", 0.0875, 0.6544, 0.8565], ["O", 0.6665, 0.7522, 0.8895], ["O", 0.0437, 0.3763, 0.5085], ["O", 0.8187, 0.3454, 0.355], ["O", 0.5215, 0.7968, 0.4145], ["O", 0.1569, 0.8438, 0.2774], ["O", 0.176, 0.8959, 0.5459], ["Mg", 0.2435, 0.7681, 0.5098], ["O", 0.5679, 0.3467, 0.7548], ["O", 0.0423, 0.0335, 0.6873], ["P", 0.476, 0.7381, 0.362], ["Mg", 0.9401, 0.5281, 0.5881], ["P", 0.4433, 0.7658, 0.6777], ["O", 0.5858, 0.9853, 0.8599], ["P", 0.5545, 0.5313, 0.3893], ["O", 0.8669, 0.6076, 0.5411], ["P", 0.0063, 0.6944, 0.4332], ["O", 0.0934, 0.0103, 0.2344], ["P", 0.3798, 0.5774, 0.7564], ["O", 0.6912, 0.7592, 0.512], ["P", 0.0706, 0.2011, 0.3492], ["O", 0.1102, 0.3684, 0.832], ["Mg", 0.5304, 0.787, 0.8567], ["O", 0.0278, 0.2813, 0.7428], ["O", 0.2047, 0.3469, 0.6525], ["O", 0.4131, 0.8439, 0.2229], ["O", 0.9746, 0.413, 0.6352], ["O", 0.6326, 0.3587, 0.4958], ["O", 0.3103, 0.8295, 0.8153], ["O", 0.2982, 0.1095, 0.45], ["Mg", 0.8999, 0.2981, 0.6963], ["O", 0.5083, 0.1148, 0.4207], ["Mg", 0.7312, 0.7564, 0.308], ["O", 0.7886, 0.1232, 0.6548], ["O", 0.5503, 0.8302, 0.6366], ["Mg", 0.5734, 0.9836, 0.4513], ["P", 0.3459, 0.0182, 0.4195], ["O", 0.7804, 0.4966, 0.1996], ["O", 0.1169, 0.1585, 0.7928], ["O", 0.3055, 0.5065, 0.4835], ["Mg", 0.7558, 0.1634, 0.8566], ["O", 0.0852, 0.7672, 0.7772], ["Mg", 0.1394, 0.0098, 0.4948], ["O", 0.2857, 0.9888, 0.3679], ["Mg", 0.4917, 0.2773, 0.443], ["Mg", 0.0493, 0.012, 0.8472], ["P", 0.1865, 0.3812, 0.5075], ["O", 0.8577, 0.5575, 0.287], ["O", 0.9373, 0.8563, 0.6234], ["O", 0.7815, 0.0067, 0.4768], ["P", 0.034, 0.2388, 0.7969], ["P", 0.7081, 0.3618, 0.7798], ["O", 0.0346, 0.6873, 0.3773], ["P", 0.8167, 0.7836, 0.8829], ["P", 0.4614, 0.2017, 0.7263], ["O", 0.6525, 0.2385, 0.8163], ["P", 0.0097, 0.882, 0.6755], ["O", 0.9424, 0.9465, 0.5235], ["O", 0.4463, 0.575, 0.368], ["O", 0.1501, 0.1883, 0.8934], ["O", 0.5538, 0.1847, 0.6881], ["O", 0.2592, 0.1879, 0.5958], ["O", 0.1641, 0.92, 0.8557], ["P", 0.813, 0.2359, 0.3892], ["O", 0.2328, 0.3945, 0.5655], ["O", 0.3398, 0.726, 0.3453], ["Mg", 0.9732, 0.8024, 0.5584], ["O", 0.6973, 0.6394, 0.2479], ["O", 0.8679, 0.8138, 0.8273], ["O", 0.9369, 0.8578, 0.3032], ["Mg", 0.7265, 0.5883, 0.4931], ["O", 0.0261, 0.8336, 0.4504], ["O", 0.9233, 0.9234, 0.9079], ["Mg", 0.2364, 0.8384, 0.6097], ["O", 0.3481, 0.6412, 0.8884], ["P", 0.0388, 0.8681, 0.2636], ["Mg", 0.4902, 0.6845, 0.4782], ["O", 0.4618, 0.8804, 0.7153], ["O", 0.3948, 0.0838, 0.7639], ["O", 0.899, 0.774, 0.7099], ["O", 0.3146, 0.8835, 0.4462], ["Mg", 0.8335, 0.5335, 0.3582], ["O", 0.7794, 0.5061, 0.8062], ["O", 0.5735, 0.5674, 0.4451], ["O", 0.8909, 0.1386, 0.8196], ["Mg", 0.4154, 0.1623, 0.6249], ["Mg", 0.8783, 0.2391, 0.5951], ["O", 0.1483, 0.6489, 0.5759], ["O", 0.9763, 0.2375, 0.3858], ["O", 0.4951, 0.3756, 0.3832], ["O", 0.2541, 0.6059, 0.759], ["O", 0.5914, 0.8052, 0.3235], ["Mg", 0.8785, 0.7018, 0.7744], ["Mg", 0.2132, 0.802, 0.3415], ["O", 0.9491, 0.7489, 0.2218], ["O", 0.1473, 0.2346, 0.4876], ["Mg", 0.2461, 0.7903, 0.7329], ["Mg", 0.1769, 0.5221, 0.6228], ["Mg", 0.2129, 0.5751, 0.834], ["O", 0.8367, 0.2853, 0.4437], ["Mg", 0.1917, 0.2408, 0.7197], ["Mg", 0.471, 0.0291, 0.8193], ["O", 0.4523, 0.82, 0.5119], ["P", 0.8142, 0.6072, 0.2425], ["H", 0.8081, 0.4294, 0.2097], ["H", 0.0695, 0.0735, 0.2523], ["H", 0.4586, 0.8346, 0.2522], ["H", 0.3342, 0.8504, 0.2356], ["H", 0.9673, 0.3674, 0.8821], ["H", 0.3717, 0.5726, 0.8999], ["H", 0.1574, 0.2714, 0.8768], ["H", 0.0827, 0.1648, 0.92]]}, "definitions": "The barrier for holes is the channel's valence edge less the insulator's, and that for electrons is the insulator's conduction edge less the channel's. By our own rule, the glass's valence edge passes over one filled level for every 20 anions, which in oxides usually puts it 0.2 to 0.7 eV under the highest, and with nitrogen can put it further. Its conduction edge passes over up to as many empty levels that are spread over fewer than ten atoms.", "run_times": ["r²SCAN and HSE06 on the channel in our DFT code, 2 runs (3 to 12 atoms): 22 to 28 s each on 16 vCPUs (AMD EPYC, Intel Xeon).", "melt, quench and vibrations of the glass with PET-MAD, 6 runs (117 atoms): 2,552 to 2,746 s each on 4 vCPUs (AMD EPYC).", "r²SCAN relaxation of the glass in our DFT code, 6 runs (117 atoms): 123 to 1,277 s each on 16 vCPUs (AMD EPYC, Intel Xeon).", "levels of the glass in our DFT code, once with HSE06 and twice with dielectric-dependent PBE0, 6 runs (117 atoms): 252 to 378 s each on 16 vCPUs (AMD EPYC, Intel Xeon).", "melt and quench of the film with PET-MAD, 16 runs (142 atoms): 2,325 to 3,486 s each on 4 vCPUs (AMD EPYC).", "relaxation of the sheet on the film with PET-MAD and D3, 16 runs (178 atoms): 477 to 823 s each on 4 vCPUs (AMD EPYC, Intel Xeon).", "r²SCAN+rVV10 relaxation of the stack in our DFT code, 16 runs (178 atoms): 69 to 253 s each on 16 vCPUs (AMD EPYC, Intel Xeon)."]}